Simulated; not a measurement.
{"material": "amorphous SiO₂/largely crystalline HfO₂ with an oxide layer of 50% Mg and 50% Nb, at 10.9×10¹⁴ cations/cm²", "family": "thinner and thicker dipole layers between amorphous silica and largely crystalline hafnia", "design": {"dopant": "Mg", "codopant": "Nb", "share": 50, "cations": 12}, "added_cations_1e14_per_cm2": {"Mg": 5.44, "Nb": 5.44}, "method": "Learned potentials made this structure. NEP89 quenched the two films, and PET-MAD relaxed them, and then, with every mass set to 25 u, melted the middle of the stack at 5000 K, held it at 3200 K for 4.5 ps, cooled it to 1400 K in 9 ps and then to 100 K, and relaxed it. r²SCAN at 500 eV (PAW, Γ point, dipole correction) then relaxed it for up to 12 steps, towards 0.12 eV/Å. Atoms tagged 0 stayed where the potentials put them, and those tagged 2 moved as one body. The undoped stacks' and crystalline oxides' values were calculated beforehand in the DFT code, with the same PAW files. A threshold shift is the vacuum step of a blank, which is the same stack with a layer of HfO₂, less this stack's. The blank's layer has as many cations as this one. What HSE06 adds to the blank is taken from a blank with eight. No cell was tested for whether bonds still join the silica to the hafnia.", "check_against_measurements": "At this dose the method failed its check. With La, Al and Y, mean shifts from the blank were 0.37 V off, where predicting no shift gives 0.29, though the three came out in the measured order. From the stack with no layer, which wasn't the check's zero, they were 0.20 V off. The measured values were interpolated or scaled from other doses, and the other elements and quantities are unchecked at this one. Measured with Mg alone, in other stacks: −0.2 V (Ritzenthaler et al., ICICDT 2015) and −0.5 V (Sato et al., VLSI Symposium 2008), both at unknown doses. No measured shift was compared for Nb.", "limits": "There is no silicon channel, gate metal or fixed charge, and the layer was put at the interface by hand. The potentials have no explicit long-range electrostatics. PET-MAD's energies favour large dipoles more than r²SCAN's do, so it probably exaggerates differences between layers. The slab's free faces can set its gap. The melt's height is fixed by an assumed volume for each oxide, which the added thickness mostly repeats.", "note": "This is one small glass. Its step scatters from glass to glass by 0.6 to 1.2 V, depending on the layer, so only the mean of many is a prediction. A state's shares are as the DFT code divides it among the atoms, and another division would give other shares.", "zero_of_the_shifts": "The blank only adds HfO₂ to HfO₂, which should shift nothing, yet its vacuum step lies 0.41 ± 0.05 V from that of the stack with no layer, for an unknown cause. So the zero of these shifts is unsure by about that much, and those from the blank were mostly more negative than the measured ones. This layer's mean shift is negative from the blank and positive from the stack with no layer, so the calculation doesn't show which way it moves a threshold.", "threshold_shift_of_all_cells_V": {"mean": -0.16, "standard_error": 0.075, "cells": 128, "mean_from_the_stack_with_no_layer": 0.25}, "r2SCAN": {"vacuum_step_hafnia_less_silica_eV": -1.662, "slab_gap_eV": 2.722, "highest_filled_state_shares": {"O": 0.95, "Si": 0.04, "Hf": 0.0, "Mg": 0.01, "Nb": 0.0}, "lowest_empty_state_shares": {"O": 0.31, "Si": 0.0, "Hf": 0.04, "Mg": 0.01, "Nb": 0.63}, "threshold_shift_V": 0.193, "largest_force_left_eV_per_angstrom": 0.072, "dopants": {"Mg": {"effective_coordination_number": 4.12, "oxygen_bond_angstrom": 2.028, "share_of_its_oxygens_on_Si": 0.45, "share_of_its_oxygens_on_Hf": 0.36}, "Nb": {"effective_coordination_number": 4.59, "oxygen_bond_angstrom": 1.916, "share_of_its_oxygens_on_Si": 0.32, "share_of_its_oxygens_on_Hf": 0.4}}, "Si_O_Si_bridges": 40, "oxygens_on_one_Si": 16, "O_O_bonds": 0}, "structure_from_the_learned_potentials": {"cell_angstrom": [10.5, 10.5, 30.0], "elements": "O O Si O O O O O O O Si O O O Si Si O O Si Si O O Si Si O O Si O Si Si O Si Si Si Si Si O Si Si O Si O Si O O O O O Si O O O O O O Si O O O O O O O Si O O Si O O O O O O Hf Hf Hf O O O Hf O O O O O Hf O O O Hf Hf Hf O O O Hf O O O O O Hf O O O O O O O Hf O O O O Hf O Hf O O Hf Hf O O O Hf O O O O O Hf O Hf Hf Hf Hf O Hf O O O Hf O Hf O Mg O O O O Nb Mg Nb O Nb O O O Mg Mg O Nb O O Nb O O O Mg Mg O O O O O O Nb", "tags": "101000101101001011110110100000111000111111111010111100001000001000010111221122212111221111121222212112122121221211111212211122222221111211122221111111111111111111111111111111111", "positions_angstrom": [[8.63, 8.756, 9.986], [10.096, 2.97, 6.006], [1.389, 9.83, 11.235], [10.276, 7.886, 8.129], [8.275, 9.634, 7.486], [0.673, 5.413, 7.247], [6.355, 0.727, 14.402], [6.567, 9.819, 5.341], [8.014, 6.991, 14.7], [8.46, 2.544, 15.29], [7.968, 6.648, 6.355], [6.419, 3.086, 12.892], [10.433, 0.871, 7.55], [6.603, 4.826, 8.347], [8.819, 9.537, 11.418], [10.237, 1.318, 5.996], [4.044, 1.912, 13.444], [9.349, 5.06, 15.675], [9.042, 5.806, 14.253], [2.273, 5.468, 10.333], [8.426, 7.992, 5.499], [3.361, 2.698, 11.044], [5.646, 2.105, 13.998], [3.906, 7.888, 7.905], [1.119, 6.384, 9.706], [9.047, 0.356, 5.371], [1.273, 0.52, 8.381], [5.052, 3.951, 6.525], [8.095, 9.594, 5.873], [8.754, 8.41, 8.437], [7.71, 4.251, 10.714], [3.758, 7.953, 10.839], [3.055, 2.814, 9.466], [2.573, 0.771, 5.841], [4.541, 2.48, 6.976], [5.128, 10.182, 6.006], [2.364, 8.534, 11.422], [8.45, 3.752, 16.28], [7.208, 4.398, 12.25], [4.973, 0.65, 11.307], [7.762, 3.772, 9.078], [3.558, 6.342, 10.793], [3.689, 1.347, 11.894], [2.682, 4.368, 9.255], [1.665, 4.894, 11.727], [2.347, 10.496, 7.277], [8.511, 4.744, 13.187], [4.578, 6.407, 7.756], [7.849, 7.768, 16.215], [7.992, 8.515, 12.454], [7.25, 2.292, 9.065], [7.495, 9.294, 15.954], [7.896, 7.128, 7.924], [5.435, 1.147, 6.688], [3.135, 2.264, 6.18], [9.962, 4.317, 6.968], [10.436, 6.431, 13.756], [4.354, 2.448, 8.582], [2.32, 7.533, 7.666], [6.473, 6.124, 5.998], [8.878, 5.3, 6.245], [1.109, 0.936, 5.161], [4.068, 8.532, 9.372], [0.96, 6.769, 8.141], [9.624, 3.639, 8.415], [4.681, 8.892, 6.891], [5.628, 5.337, 7.148], [1.811, 1.906, 9.03], [3.78, 10.468, 5.082], [8.154, 0.448, 11.413], [2.253, 0.53, 11.933], [1.123, 10.026, 9.637], [5.838, 5.643, 22.908], [7.093, 2.141, 24.489], [8.611, 3.904, 19.558], [5.948, 2.144, 20.809], [8.561, 5.645, 23.094], [5.839, 2.141, 22.907], [5.801, 0.392, 24.864], [3.459, 7.35, 19.621], [5.799, 7.398, 24.863], [9.68, 1.88, 19.355], [9.985, 9.191, 19.181], [9.933, 7.427, 21.18], [0.546, 3.893, 24.855], [9.677, 7.393, 23.382], [2.023, 0.466, 20.496], [1.963, 7.381, 21.069], [6.933, 4.237, 16.755], [3.319, 0.147, 18.899], [8.458, 0.227, 18.8], [7.095, 9.14, 24.489], [1.748, 0.306, 17.572], [3.313, 2.144, 23.103], [5.841, 9.138, 22.905], [9.676, 3.893, 23.381], [0.547, 0.392, 24.856], [4.837, 0.386, 21.313], [8.563, 9.142, 23.095], [7.262, 3.863, 21.158], [4.628, 9.153, 19.319], [4.425, 7.396, 23.393], [4.721, 7.361, 21.229], [8.242, 7.391, 24.912], [2.988, 3.893, 24.915], [4.31, 3.842, 17.559], [5.8, 3.895, 24.864], [4.662, 3.897, 21.188], [8.24, 3.893, 24.907], [1.838, 9.142, 24.489], [1.685, 2.624, 18.852], [0.546, 7.393, 24.856], [7.232, 7.442, 21.025], [7.238, 0.569, 20.45], [6.207, 5.642, 20.858], [4.43, 1.987, 19.294], [0.7, 2.062, 20.781], [0.589, 5.637, 22.899], [4.448, 5.78, 15.606], [1.839, 5.641, 24.488], [7.094, 5.643, 24.488], [4.914, 5.603, 19.26], [2.121, 8.826, 19.032], [2.321, 5.616, 19.247], [9.676, 0.394, 23.383], [3.311, 9.146, 23.103], [2.987, 0.394, 24.918], [3.312, 5.645, 23.102], [0.586, 2.141, 22.901], [8.242, 0.392, 24.91], [4.427, 0.394, 23.394], [4.578, 0.711, 17.188], [8.672, 7.416, 19.547], [0.822, 9.182, 20.777], [6.081, 9.245, 20.742], [4.427, 3.896, 23.392], [10.419, 9.551, 11.875], [3.379, 3.902, 19.557], [7.176, 1.068, 17.377], [0.588, 9.138, 22.901], [8.559, 2.142, 23.095], [1.84, 2.143, 24.487], [2.985, 7.393, 24.916], [0.888, 5.626, 20.779], [1.419, 2.496, 15.996], [0.665, 9.082, 17.535], [2.12, 4.511, 14.535], [3.587, 9.152, 15.822], [1.956, 3.812, 21.036], [6.756, 2.882, 18.998], [0.594, 1.839, 17.426], [8.091, 0.677, 15.573], [6.389, 7.631, 12.909], [7.419, 8.988, 19.069], [5.349, 5.585, 17.182], [9.435, 3.576, 17.584], [5.174, 2.763, 15.44], [5.094, 8.219, 11.702], [5.504, 9.817, 15.567], [3.169, 2.998, 15.181], [9.734, 0.443, 17.039], [5.628, 2.24, 17.456], [9.934, 3.902, 21.131], [5.581, 8.154, 14.401], [3.154, 7.439, 15.847], [6.631, 6.957, 16.928], [9.146, 7.528, 17.192], [1.382, 7.347, 16.533], [6.657, 1.17, 10.493], [10.439, 5.996, 17.193], [7.601, 5.649, 19.286], [10.11, 0.329, 21.339], [6.31, 5.751, 12.51], [2.798, 7.129, 13.893], [3.978, 7.068, 17.578], [10.11, 5.743, 19.156], [1.669, 5.768, 13.387]]}, "structure_after_r2SCAN": {"cell_angstrom": [10.5, 10.5, 30.0], "elements": "O O Si O O O O O O O Si O O O Si Si O O Si Si O O Si Si O O Si O Si Si O Si Si Si Si Si O Si Si O Si O Si O O O O O Si O O O O O O Si O O O O O O O Si O O Si O O O O O O Hf Hf Hf O O O Hf O O O O O Hf O O O Hf Hf Hf O O O Hf O O O O O Hf O O O O O O O Hf O O O O Hf O Hf O O Hf Hf O O O Hf O O O O O Hf O Hf Hf Hf Hf O Hf O O O Hf O Hf O Mg O O O O Nb Mg Nb O Nb O O O Mg Mg O Nb O O Nb O O O Mg Mg O O O O O O Nb", "tags": "101000101101001011110110100000111000111111111010111100001000001000010111221122212111221111121222212112122121221211111212211122222221111211122221111111111111111111111111111111111", "positions_angstrom": [[8.654, 8.745, 9.984], [10.096, 2.97, 6.006], [1.469, 9.806, 11.21], [10.276, 7.886, 8.129], [8.275, 9.634, 7.486], [0.673, 5.413, 7.247], [6.666, 0.55, 14.211], [6.567, 9.819, 5.341], [8.317, 6.882, 14.548], [8.869, 2.358, 15.022], [7.968, 6.648, 6.355], [6.663, 2.991, 12.773], [10.433, 0.871, 7.55], [6.603, 4.826, 8.347], [8.888, 9.557, 11.387], [10.237, 1.318, 5.996], [4.321, 1.789, 13.337], [9.669, 4.9, 15.503], [9.332, 5.691, 14.111], [2.297, 5.437, 10.295], [8.426, 7.992, 5.499], [3.443, 2.656, 11.032], [5.953, 1.937, 13.842], [3.906, 7.888, 7.905], [1.134, 6.363, 9.702], [9.047, 0.356, 5.371], [1.273, 0.52, 8.381], [5.052, 3.951, 6.525], [8.095, 9.594, 5.873], [8.754, 8.41, 8.437], [7.853, 4.212, 10.612], [3.822, 7.911, 10.845], [3.066, 2.793, 9.47], [2.573, 0.771, 5.841], [4.541, 2.48, 6.976], [5.128, 10.182, 6.006], [2.425, 8.498, 11.418], [8.861, 3.525, 16.06], [7.427, 4.318, 12.156], [5.062, 0.57, 11.129], [7.818, 3.748, 8.995], [3.586, 6.304, 10.77], [3.828, 1.275, 11.804], [2.704, 4.342, 9.218], [1.741, 4.792, 11.678], [2.347, 10.496, 7.277], [8.769, 4.663, 13.034], [4.578, 6.407, 7.756], [8.239, 7.619, 16.078], [8.061, 8.541, 12.433], [7.282, 2.277, 8.931], [7.861, 9.147, 15.837], [7.896, 7.128, 7.924], [5.435, 1.147, 6.688], [3.135, 2.264, 6.18], [9.962, 4.317, 6.968], [10.735, 6.352, 13.684], [4.354, 2.448, 8.582], [2.32, 7.533, 7.666], [6.473, 6.124, 5.998], [8.878, 5.3, 6.245], [1.109, 0.936, 5.161], [4.115, 8.503, 9.38], [0.96, 6.769, 8.141], [9.624, 3.639, 8.415], [4.681, 8.892, 6.891], [5.628, 5.337, 7.148], [1.806, 1.896, 9.053], [3.78, 10.468, 5.082], [8.228, 0.469, 11.332], [2.378, 0.48, 11.899], [1.173, 9.997, 9.62], [6.482, 5.439, 22.7], [7.737, 1.937, 24.281], [9.17, 3.696, 19.358], [6.516, 1.937, 20.607], [9.206, 5.441, 22.886], [6.483, 1.938, 22.699], [6.445, 0.188, 24.656], [4.021, 7.16, 19.428], [6.444, 7.194, 24.655], [10.198, 1.666, 19.159], [10.534, 9.0, 18.965], [10.53, 7.213, 20.952], [1.19, 3.69, 24.648], [10.322, 7.19, 23.174], [2.601, 0.289, 20.277], [2.551, 7.199, 20.87], [7.342, 3.98, 16.56], [3.857, -0.067, 18.665], [8.98, 0.017, 18.544], [7.739, 8.936, 24.281], [2.229, 0.168, 17.427], [3.958, 1.94, 22.895], [6.486, 8.935, 22.698], [10.32, 3.69, 23.173], [1.191, 0.189, 24.648], [5.431, 0.182, 21.11], [9.207, 8.939, 22.887], [7.862, 3.647, 20.953], [5.181, 8.948, 19.115], [5.07, 7.192, 23.186], [5.324, 7.159, 21.022], [8.887, 7.188, 24.704], [3.632, 3.69, 24.708], [4.751, 3.662, 17.385], [6.444, 3.692, 24.656], [5.265, 3.71, 20.981], [8.885, 3.69, 24.7], [2.482, 8.938, 24.281], [2.161, 2.497, 18.654], [1.19, 7.19, 24.648], [7.822, 7.244, 20.809], [7.798, 0.376, 20.209], [6.784, 5.435, 20.634], [4.951, 1.788, 19.098], [1.27, 1.868, 20.568], [1.233, 5.434, 22.692], [4.882, 5.574, 15.388], [2.484, 5.437, 24.28], [7.739, 5.44, 24.281], [5.455, 5.427, 19.05], [2.669, 8.632, 18.813], [2.882, 5.421, 19.076], [10.32, 0.19, 23.175], [3.955, 8.942, 22.895], [3.631, 0.19, 24.71], [3.956, 5.441, 22.894], [1.23, 1.938, 22.693], [8.886, 0.188, 24.703], [5.071, 0.19, 23.186], [5.11, 0.495, 17.007], [9.235, 7.218, 19.331], [1.399, 8.995, 20.55], [6.652, 9.037, 20.52], [5.072, 3.692, 23.184], [10.489, 9.555, 11.847], [3.921, 3.707, 19.392], [7.676, 0.948, 17.177], [1.232, 8.935, 22.693], [9.203, 1.939, 22.887], [2.484, 1.939, 24.28], [3.63, 7.19, 24.708], [1.45, 5.441, 20.555], [1.858, 2.326, 15.804], [1.214, 8.928, 17.304], [2.454, 4.459, 14.481], [3.895, 9.059, 15.739], [2.54, 3.614, 20.87], [7.241, 2.735, 18.809], [1.051, 1.676, 17.24], [8.472, 0.504, 15.347], [6.535, 7.539, 12.858], [7.96, 8.785, 18.848], [5.777, 5.383, 16.963], [9.868, 3.308, 17.34], [5.545, 2.585, 15.296], [5.167, 8.126, 11.726], [5.85, 9.711, 15.489], [3.561, 2.916, 15.012], [10.225, 0.256, 16.808], [6.108, 2.085, 17.295], [10.53, 3.716, 20.906], [5.79, 7.962, 14.428], [3.629, 7.312, 15.632], [7.08, 6.751, 16.811], [9.589, 7.359, 16.974], [1.854, 7.15, 16.307], [6.744, 1.11, 10.322], [10.899, 5.845, 16.926], [8.174, 5.441, 19.091], [10.712, 0.13, 21.133], [6.536, 5.677, 12.444], [3.18, 7.013, 13.699], [4.441, 6.877, 17.361], [10.675, 5.546, 18.9], [1.968, 5.684, 13.311]]}, "run_times": ["melt and quench of 2 cells with the learned potential PET-MAD, 64 runs (177 atoms): 2,523 to 6,088 s each on 4 vCPUs (AMD EPYC, Intel Xeon).", "r²SCAN relaxation, 128 runs (177 atoms): 108 to 919 s each on 16 vCPUs (AMD EPYC, Intel Xeon).", "HSE06 single point, 4 runs (177 atoms): 481 to 632 s each on 16 vCPUs (AMD EPYC)."]}